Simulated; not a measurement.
{"formula": "CrBr3", "space_group": "R-3", "property": "surface energy and band edges", "of": {"face": "(0 0 0 1)", "termination": "3 Br, with 2 Cr at 1.44 Å beneath it as cut"}, "method": {"name": "r²SCAN+U+rVV10 (U = 1 eV on Cr) on a slab, with HSE06 for the band edges that are marked so", "program": "dft", "known_error": "Magnets with a gap are untested, and on ten faces of other crystals ionisation energies were on average 0.8 eV too low in r²SCAN and 0.4 eV off in HSE06, and up to 1.7 and 1.1 too low. No slab in those tests had a U."}, "notes": ["The slab was started in the crystal's magnetic order, and no other was tried at the face.", "Layers, chains or molecules can stay where the learned potential left them, with forces under the limit, so the outer atoms' moves are unsure.", "The moments are sizes, for each element's outermost atoms, however deep those lie. Each is within a sphere whose radius is about 0.4 of its atom's shortest bond, so a change in that bond at the face changes the value by that alone.", "The cut breaks no bond between nearest neighbours.", "With a U, the d or f electrons at a face may have several states, and no other was sought.", "The slab is bare and stoichiometric. A learned potential (PET-OMat) chose its cut and starting positions, from which r²SCAN+U+rVV10 relaxed it, with its middle held. A reconstruction may have been missed.", "The remaining notes are on the crystal's structure and ground state.", "In our tests on five chlorides and bromides, the gap in r²SCAN with a U was up to 1.5 eV too narrow.", "r²SCAN+U+rVV10 can choose the wrong magnetic order, or give one to a crystal that really has none."], "values": {"surface_energy_J_per_m2": 0.12, "cleavage_energy_meV_per_A2": 14.6, "ionisation_energy_eV": 7.05, "electron_affinity_eV": 4.96, "ionisation_energy_hse06_eV": 7.51, "electron_affinity_hse06_eV": 4.54, "gap_at_face_eV": 2.09, "tensile_surface_stress_averaged_over_directions_N_per_m": 0.0, "outer_atoms_move_out_from_slab_middle_A": {"Br": 0.02}, "moment_within_spheres_of_topmost_atoms_μB": {"Cr": 2.91}, "their_moment_within_spheres_in_the_crystal_μB": {"Cr": 2.91}}, "structure": {"cell": {"a": 6.34, "c": 18.343}, "sites": [["Cr", "6c", 0, 0, 0.1664], ["Br", "18f", -0.0184, 0.3159, 0.0883]], "relaxed_in": "r²SCAN+U+rVV10 (U = 1 eV on Cr)", "starting_structure": "a measured one from the Crystallography Open Database", "slab": {"atoms": 32, "thickness_A": 24.5, "surface_cell": {"a": 6.34, "b": 6.34, "gamma": 120.0}}}, "ground_state": {"method": "r²SCAN+U+rVV10", "program": "dft", "energy_above_hull_meV_per_atom": 0, "magnetic_order": "ferromagnetic"}, "run_times": {"this_property": ["The learned potential PET-OMat, first guess at the structure, which DFT may not use (8 atoms): 8 s on 4 vCPUs (AMD EPYC).", "The learned potential PET-OMat, screening and relaxations of candidate slabs, 3 runs (at most 96 atoms): from 39 s (1 face) to 2.1 min (14 faces) on 16 vCPUs (AMD EPYC), summing to 3.5 min.", "r²SCAN+U+rVV10 relaxation in a fixed cell, 6 runs (spin-polarised, cell with vacuum): from 14 s (24 atoms, 9 k-points, 4 steps) to 3.7 min (64 atoms, 6 k-points, 5 steps) on 16 vCPUs (Intel Xeon), summing to 9.1 min.", "r²SCAN+U+rVV10 single point, 9 runs (spin-polarised): from 12 s (8 atoms, 88 k-points) to 99 s (64 atoms, 8 k-points, cell with vacuum) on 16 vCPUs (Intel Xeon), summing to 8.0 min.", "r²SCAN+U+rVV10 single point, 3 runs (spin-polarised): from 18 s (8 atoms, 4×4×4 k-mesh) to 31 s (24 atoms, 4 k-points, cell with vacuum) on 4 vCPUs (Intel Xeon), summing to 78 s.", "r²SCAN+U+rVV10 single point with band energies, 3 runs (spin-polarised, cell with vacuum): from 46 s (32 atoms, 16 k-points, bands at 8 k-points) to 3.3 min (48 atoms, 8 k-points, bands at 17 k-points) on 16 vCPUs, summing to 6.4 min.", "r²SCAN+U+rVV10 single point with band energies (8 atoms, 50 k-points, bands at 1 k-point, spin-polarised): 14 s on 4 vCPUs (Intel Xeon).", "HSE06 single point with band energies (8 atoms, 50 k-points, bands at 3 k-points, spin-polarised): 24 s on 16 vCPUs (AMD EPYC).", "HSE06 single point, 3 runs (spin-polarised, cell with vacuum): from 58 s (24 atoms, 4 k-points) to 2.3 min (32 atoms, 4 k-points) on 16 vCPUs (Intel Xeon), summing to 5.6 min.", "Together these used 8.9 vCPU-hours.", "These runs were for 3 cuts of its faces together."]}}